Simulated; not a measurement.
{"property": "adsorption energy", "adsorbate": "HF", "adsorbate_name": "hydrogen fluoride", "adsorbate_formula": "HF", "surface": "bare β-Mo₂N(001)", "series": ["Adsorption of the hydrides of C, N, O and F on bare β-Mo₂N(001), changing the element", "Adsorption of the hydrogen halides on bare β-Mo₂N(001), changing the halogen", "Adsorption of HF on the bare (100) faces of cubic nitrides and carbides, changing the compound"], "definition": "The energy of the slab with one adsorbate, less those of the relaxed clean slab and the free adsorbate, so that a negative one means binding. It has no zero-point, thermal or spin–orbit term.", "method": "Plane-wave PAW DFT, with a dipole correction and Gaussian smearing of 0.2 eV, extrapolated to none. r²SCAN+rVV10 relaxed the slabs at a cutoff of 570 eV with a shifted 2×2 mesh, and their energies are single points with a Γ-centred 3×3 mesh. rev-vdW-DF2, vdW-DF2 and RPBE each relaxed the lowest structure and its references again, with no search of its own (so a looser form may be lower in it) and with the slab scaled to its own lattice, at 510 eV (570 for vdW-DF2). The free adsorbate is in a box, at Γ with 0.01 eV of smearing. The DFT code's cutoffs are the middle of a smooth edge, and its single points have its search for lower electronic states. The slab's runs have no spin, though r²SCAN+rVV10 would lower the clean one's free energy at this smearing by 0.04 eV by making it magnetic, which is probably an artefact.", "slab": "The slab was cut from the bulk crystal, with 4 atomic layers. The lowest 2 are held at the bulk's places. The best arrangements from annealing with the learned potential PET-MAD-S were at most 0.01 eV lower in DFT. Its cell has 64 Mo and 32 N, and one adsorbate on one side, which is 0.69 per nm².", "search": "The learned potential PET-MAD with D3 and another learned potential proposed poses from 208 starts and 24 further moves. DFT took a few steps in 10 trials, and went on to relax 4. The search was for the whole molecule, and didn't look for its reactions, whose products may lie much lower. Starts were put in contact, so a barrier may lie between the gas and a structure here.", "known_errors": "Against 5 measured energies of small molecules on RuO₂, IrO₂ and TiN, r²SCAN+rVV10 failed our check. It missed them by 0.47 eV on average (41% of their mean), mostly binding too strongly. The other methods' errors in the energies were 31% in rev-vdW-DF2, 17% in vdW-DF2 and 36% in RPBE. None of those adsorbates had F. Against the RPA on its own structures, on Cu, Ru, Mo and TiN, r²SCAN+rVV10 bound molecules more strongly by 0.42 eV on average (44%, in 38 cases), and atoms and radicals by 0.45 eV (12%, in 17). rev-vdW-DF2 did so by 21% and 13%. In 70 random cases, two searches that were at least as thorough as this one differed by over 0.05 eV in five (by up to 1.2 eV, or about 50%), and in a sixth only one of them found a minimum with the molecule whole. So a lower structure is missed in a few per cent or more. In 25 cases, 1.3 to 2 times the area moved the energy by 0.02 eV on average (1%), and 0.19 at most. On ten metallic faces two more held layers moved CO's and O's energies by 0.06 eV on average (2%), and by 0.13 at most.", "notes": ["The energies here count from a higher, metastable form."], "adsorption_energy_eV": {"r²SCAN+rVV10": -0.54, "rev-vdW-DF2": -0.44, "vdW-DF2": -0.34, "RPBE": -0.2}, "agreement": "The 4 functionals agree on the sign. They span 0.34 eV, or 63% of r²SCAN+rVV10's value.", "in_r²SCAN+rVV10": {"geometry": {"about": "A bond here is a distance within 0.4 Å of the sum of two covalent radii, or 0.3 Å with H.", "binding": "Its F is bonded to 1 Mo of the surface.", "bonds_to_the_surface": {"adsorbate F to surface Mo (which had 3 N among its neighbours)": {"ang": [2.38], "bond_index_ICOBI": [0.15]}}, "height_of_its_lowest_F_over_the_outermost_Mo_and_N_ang": 2.09, "its_most_changed_bonds_free_and_adsorbed_ang": {"F–H": [[0.921, 0.975]]}, "largest_move_in_the_slab_but_for_H_ang": {"Mo": 0.06}, "shortest_distance_to_its_periodic_images_ang": 11.43}, "parts_of_the_energy_eV": {"straining_the_slab": 0.04, "straining_the_adsorbate": 0.08, "joining_the_two_in_those_shapes": -0.66}, "rVV10's_term_within_the_whole_eV": -0.11, "bader_charges_e": {"net_on_the_adsorbate's_atoms": -0.16, "at_its_closest_bonds_before_and_after": {"adsorbate F": [-0.72, -0.78], "surface Mo (which had 3 N among its neighbours)": [0.94, 1.04]}}, "dipole_of_the_free_adsorbate_debye": 1.79, "work_function_clean_and_covered_eV": [3.79, 3.89], "d_band_centre_of_the_clean_site_from_the_fermi_level_eV": {"Mo": -0.35}, "vibrations": {"about": "Harmonic and unscaled. The slab is fixed but for atoms bonded to the adsorbate (unless 6.5 or more times as heavy as their partner), so some modes are partly the slab's. The zero-point change is with all of it fixed. The adsorbed list has only modes with over 12% of their kinetic energy on the adsorbate. Modes against the surface are rough, and those under 100 cm⁻¹ aren't listed.", "free_per_cm": [4092], "adsorbed_per_cm": [2930, 645, 417, 189, 119], "change_of_zero_point_energy_on_adsorption_eV": 0.02}, "other_relaxed_structures": [{"binding": "Its F is bonded to 1 Mo of the surface. It donates 1 hydrogen bond.", "closest_bonds": ["adsorbate F to surface Mo (which had 3 N among its neighbours), 2.37 Å"], "energy_from_the_same_zero_eV": -0.52}], "structure": {"about": "In Å, from the slab's nearest atom, with z along the outward normal.", "cell_ang": [[12.014, 0.0, 0.0], [0.0, 12.014, 0.0], [0.0, 0.0, 23.0]], "adsorbate": ["F -0.58 0.59 2.23", "H -1.19 1.20 1.77"], "nearest_atoms_of_the_slab": ["Mo 0.00 0.00 0.00", "Mo 0.02 3.00 -0.11", "Mo -3.00 -0.02 -0.11", "Mo -2.94 2.95 0.01", "N 1.53 1.49 0.24", "N -1.49 -1.54 0.24", "Mo -1.48 1.48 -1.78", "N -1.48 4.50 0.28", "N -4.50 1.48 0.28", "N 0.03 -0.02 -2.03"]}}, "as_the_other_functionals_relaxed_it": {"rev-vdW-DF2": {"lattice_longer_by_percent": 0.3, "bond_from_its_F_to_Mo_ang": 2.42}, "vdW-DF2": {"lattice_longer_by_percent": 2.9, "binding": "Its F is near enough to the surface's Mo for a long or partial bond.", "distance_from_its_F_to_Mo_ang": 2.51}, "RPBE": {"lattice_longer_by_percent": 1.0, "binding": "No atom of it is within bonding distance of the surface, and it has no ordinary hydrogen bond.", "distance_from_its_H_to_Mo_ang": 2.93}}, "orbital_levels_from_the_vacuum_eV": {"about": "An empty level within 1.2 eV of the vacuum is left out.", "r²SCAN+rVV10": {"free_adsorbate": {"highest_filled": -10.07}}}, "runs_below": "They are those on the slab with its adsorbate, and any that ran out of memory. The references' had like inputs, and are left out with their warnings. The first steps were stopped after six on purpose, which the DFT code can call a failure.", "run_times": ["relaxations with a learned potential, and not DFT (98 atoms): 13 s on one shared H100.", "search for poses with the learned potential PET-MAD-S 1.6.0 and D3 (98 atoms): 571 s on 16 vCPUs (Intel Xeon).", "r²SCAN+rVV10 first steps from several poses in the DFT code, 3 runs (98 atoms): 704 to 830 s each on 8 vCPUs (AMD EPYC, Intel Xeon).", "r²SCAN+rVV10 relaxation, 2 runs (98 atoms): 256 to 326 s each on 8 vCPUs (AMD EPYC, Intel Xeon).", "r²SCAN+rVV10 forces at displaced structures, for vibrations, in the DFT code (98 atoms): 1,160 s on 8 vCPUs (AMD EPYC).", "r²SCAN+rVV10 single point, 3 runs (98 atoms): 304 to 573 s each on 16 vCPUs (AMD EPYC).", "rev-vdW-DF2 relaxation (98 atoms): 230 s on 8 vCPUs (AMD EPYC).", "rev-vdW-DF2 single point (98 atoms): 96 s on 16 vCPUs (AMD EPYC).", "vdW-DF2 relaxation (98 atoms): 317 s on 8 vCPUs (AMD EPYC).", "vdW-DF2 single point (98 atoms): 68 s on 16 vCPUs (AMD EPYC).", "RPBE relaxation (98 atoms): 405 s on 8 vCPUs (AMD EPYC).", "RPBE single point (98 atoms): 89 s on 16 vCPUs (AMD EPYC)."]}